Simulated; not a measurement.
{"material": "amorphous InGaZnO₄", "defect": "Ce in place of In", "method": "These results are calculated by density functional theory, in the hybrid HSE06 unless a key names another functional. The film is modelled by 6 periodic cells, with no surface, which were chosen from 8 for a low energy and a wide gap. First the learned potential PET-MAD-S 1.6 quenched them from the melt at about 60 K/ps, with springs to keep hot anions from pairing. r²SCAN then aged each by keeping whichever of over 100 local disturbances lowered it, and r²SCAN+rVV10 relaxed it to zero stress. Plain r²SCAN then relaxed its atoms once more. Each site is a random In atom of a cell. The film only relaxes about the defect, and isn't melted or annealed with it, so an impurity that was there during growth may be bonded otherwise. Our plane-wave PAW DFT code relaxed each charge at fixed volume and spin, first in r²SCAN (500 eV) from distorted starts and from the neighbouring charges' structures, and then in HSE06 (450 eV) from the best of those, at the k-point (¼, ¼, ¼), with Γ too for the band edges. Spin–orbit coupling and zero-point motion are left out. Charged cells have Kumagai and Oba's correction, and vertical levels that of Gake et al., both in our own code, with the film's dielectric constants from perturbation theory in r²SCAN, at Γ in one to three of its cells.", "known_error": "In our tests, mostly on vacancies, H and main-group guests in oxides and nitrides, a site's thermodynamic level in HSE06 moved by 0.05 eV in VASP at the same structures (root mean square), by 0.2 in a cell four times as large, and by 0.2 with 60% more starts, which moved a mean of six sites by 0.1. Most hardly moved, and a few by 1 eV or more. Those starts moved HSE06's vertical levels by 0.4 eV, and formation energies in both HSE06 and r²SCAN by 0.2, apart from two sites in Si₃N₄. Where we compared them, HSE06's gaps of such cells lay from about 1.5 eV under measured ones (SiO₂ and AlN) to about 1 over (Nb₂O₅), so whether a level near an edge is in a real film's gap isn't settled.", "check_against_measurements": "In HSE06, eleven vertical levels in amorphous oxides were 0.9 eV from measured absorption, photoemission and detrapping energies (root mean square), which misses our bar of 0.6, though an absorption also has the attraction that these leave out. The error in a change was 1.2 eV, against 2.1 for predicting none. HSE06's thermodynamic levels in two silicate glasses failed against redox potentials in melts: under 80% of pairs were in order, and changes were worse than predicting none. A melt compensates each charge and these cells don't, and the errors follow the defect's charge, by about 1 eV for each unit.", "definitions": "A level is the Fermi level at which two relaxed charges are equal in energy, whatever barrier lies between them. A vertical level keeps the atoms of its first charge, and has no attraction between electron and hole. Each method's edges are its own highest filled and lowest empty levels of the same cell with nothing added. They can be tail states, and they and the film's own traps can lie on the miscoordinated atoms that a fast quench leaves. U is the level at which a charge gains an electron less that at which it loses one. It is given only at sites where every carrier is on or beside the defect, and the spin on the Ce changes in both steps with no bond between anions made or broken, so its mean needn't be the difference of the mean levels. A carrier counts as spread if under about half of it lies in a sphere of 15 atoms' volume. So small a cell can't hold a shallow, hydrogen-like state. A state with no unpaired electron is spin-restricted. Each method has its own state of each charge, which is the lowest that it found, except that one with a spread carrier has to be 0.7 eV lower to count, and one with a carrier trapped elsewhere 0.5 eV. Charges that weren't tried can be lower, as the film itself can trap further carriers. A bond is any contact within 0.45 Å of the covalent radii's sum that no third atom bridges at over 80°. Formation energies have the Fermi level at the method's own valence edge, and exchange atoms with fcc Ce and tetragonal In. They leave out what the glass itself gained, where undoing the defect shows a gain. If the Ce held all the change, its formal valence would be the charge plus 3. An atom's spin or share is that in its Voronoi cell.", "charges_tried": ["+1", "0", "−1"], "site": "2 of 6", "place_angstrom": [0.11, 2.49, 3.29], "bonds_of_the_In_that_was_there_in_r2scan": "O at 2.09, O at 2.13, O at 2.14, O at 2.15, O at 2.25 Å", "the_host_cells_atoms_by_number_of_bonds_in_r2scan": {"Ga": {"4": 6, "5": 8, "6": 1}, "In": {"5": 10, "6": 5}, "O": {"3": 24, "4": 36}, "Zn": {"4": 9, "5": 6}}, "structure_before_relaxing_made_from_the_r2scan_host": {"lattice_angstrom": [[10.762, 0.066, 0.097], [0.063, 10.805, 0.177], [0.095, 0.18, 10.939]], "positions_angstrom": {"Ga1": [2.59, 1.94, 9.95], "Ga2": [9.46, 5.18, 1.3], "Ga3": [8.39, 5.13, 3.94], "Ga4": [1.26, 4.55, 8.1], "Ga5": [6.29, 9.72, 11.12], "Ga6": [4.01, 0.73, 1.12], "Ga7": [6.74, 2.55, 2.58], "Ga8": [10.68, 6.8, 5.81], "Ga9": [8.2, 8.57, 4.91], "Ga10": [0.87, 7.82, 10.65], "Ga11": [3.27, 10.95, 4.59], "Ga12": [10.82, 9.31, 8.26], "Ga13": [5.03, 8.96, 6.16], "Ga14": [10.84, 10.17, 5.41], "Ga15": [7.65, 3.0, 7.92], "In16": [9.28, 6.02, 9.02], "In17": [4.53, 4.32, 8.61], "In18": [1.58, 4.73, 0.12], "In19": [3.79, 6.86, 1.08], "In20": [5.02, 1.25, 7.4], "In21": [2.47, 7.81, 7.76], "In22": [6.45, 4.66, 0.59], "In23": [7.12, 6.26, 6.6], "In24": [5.58, 7.35, 9.18], "In25": [9.94, 1.98, 0.24], "In26": [10.5, 1.49, 8.12], "In27": [7.66, 9.73, 8.04], "In28": [9.11, 10.71, 2.88], "In29": [1.54, -0.77, 1.87], "O30": [0.79, 1.58, 9.8], "O31": [6.65, 2.2, 6.33], "O32": [8.01, 4.81, 7.81], "O33": [10.56, 5.55, 7.14], "O34": [3.7, 5.92, 4.23], "O35": [1.93, 3.27, 3.97], "O36": [2.5, 5.78, 7.56], "O37": [8.74, 2.41, 9.47], "O38": [5.19, 3.3, 3.35], "O39": [0.21, 6.23, 1.0], "O40": [3.24, 0.99, 2.78], "O41": [0.17, 4.73, 9.59], "O42": [0.91, 6.65, 4.17], "O43": [9.47, 10.35, 9.03], "O44": [1.7, 10.01, 4.28], "O45": [2.45, 6.85, 10.43], "O46": [6.78, 5.02, 4.88], "O47": [5.78, 6.3, 1.88], "O48": [5.98, 2.78, 8.81], "O49": [10.55, 3.63, 1.44], "O50": [3.52, 1.16, 5.84], "O51": [9.92, 0.97, 4.46], "O52": [4.34, 8.73, 8.19], "O53": [4.11, 3.74, 6.53], "O54": [4.89, 8.53, 10.82], "O55": [5.25, 6.01, 7.52], "O56": [10.02, 9.07, 4.0], "O57": [6.51, 7.97, 5.59], "O58": [0.98, 3.03, 7.03], "O59": [4.65, 9.75, 4.46], "O60": [8.87, 6.41, 2.65], "O61": [7.66, 8.47, 0.38], "O62": [3.41, 2.37, 0.53], "O63": [7.3, 1.08, 3.52], "O64": [8.87, 6.82, 5.34], "O65": [8.54, 0.46, 0.73], "O66": [9.07, 2.29, 6.86], "O67": [7.85, 4.05, 2.41], "O68": [2.81, 10.54, 0.41], "O69": [7.53, 7.61, 8.38], "O70": [5.66, 10.69, 1.51], "O71": [9.84, 4.11, 4.41], "O72": [6.04, 10.35, 6.89], "O73": [6.3, 2.59, 0.79], "O74": [10.92, 0.94, 1.97], "O75": [0.5, 8.24, 6.59], "O76": [1.64, 9.1, 9.21], "O77": [10.29, 7.79, 9.43], "O78": [2.63, 3.78, 9.35], "O79": [3.59, 0.92, 8.82], "O80": [8.37, 5.52, 10.86], "O81": [0.57, 10.71, 7.01], "O82": [2.87, 4.91, 1.76], "O83": [3.44, 7.96, 5.93], "O84": [5.09, 5.59, 10.27], "O85": [6.61, 10.75, 9.64], "O86": [8.71, 9.92, 6.14], "O87": [10.83, 8.96, 1.07], "O88": [7.55, 9.1, 3.23], "O89": [2.63, 8.15, 2.28], "Zn90": [9.31, 9.74, 10.92], "Zn91": [3.38, 3.04, 2.48], "Zn92": [2.5, 2.79, 5.85], "Zn93": [7.36, 7.53, 2.01], "Zn94": [2.01, 5.19, 3.55], "Zn95": [7.1, 1.61, 10.35], "Zn96": [2.75, 7.88, 4.16], "Zn97": [6.07, 10.35, 3.41], "Zn98": [5.56, 3.35, 5.28], "Zn99": [5.35, 5.39, 3.52], "Zn100": [10.04, 3.86, 6.28], "Zn101": [10.63, 7.55, 2.73], "Zn102": [8.13, 1.13, 5.47], "Zn103": [3.49, 9.87, 9.66], "Zn104": [3.84, 5.79, 6.11], "Ce105": [0.11, 2.49, 3.29]}}, "gap_in_hse06_ev": 2.61, "gap_in_r2scan_ev": 1.39, "levels": [{"charges": "+1/0", "above_valence_edge_in_hse06_ev": 2.02, "below_conduction_edge_in_hse06_ev": 0.59, "above_valence_edge_in_r2scan_ev": 1.53}, {"charges": "0/−1", "above_valence_edge_in_hse06_ev": null, "below_conduction_edge_in_hse06_ev": null, "notes_on_hse06": ["Here there is no value, as a carrier is spread over the cell at charge −1."]}], "vertical_levels": [{"from_charge": "+1", "to_charge": "0", "above_valence_edge_in_hse06_ev": 3.14, "below_conduction_edge_in_hse06_ev": -0.53, "notes_on_hse06": ["Here it lies within the conduction band."]}, {"from_charge": "0", "to_charge": "+1", "above_valence_edge_in_hse06_ev": 0.87, "below_conduction_edge_in_hse06_ev": 1.75}], "states_in_hse06": [{"charge": "+1", "unpaired_electrons": 0, "lowest_of_the_charges_tried_at_fermi_levels": "below 2.02 eV", "formation_energy_in_r2scan_ev": -5.95, "correction_included_in_hse06_ev": 0.25, "bonds_of_the_added_Ce": "O at 2.12, O at 2.12, O at 2.20, O at 2.20, O at 2.34 Å", "unpaired_electrons_tried_in_either_method": [0], "starts": {"HSE06": 2, "r²SCAN": 6}, "largest_force_ev_per_angstrom": 0.026, "relaxed_positions_of_atoms_that_moved_over_0.15_angstrom": {"Zn100": [9.93, 3.94, 6.38]}}, {"charge": "0", "unpaired_electrons": 1, "carriers": "on or beside the defect", "lowest_of_the_charges_tried_at_fermi_levels": "above 2.02 eV", "formation_energy_in_r2scan_ev": -4.41, "bonds_of_the_added_Ce": "O at 2.24, O at 2.29, O at 2.30, O at 2.35, O at 2.42 Å", "atoms_with_most_spin": [{"atom": "Ce105", "spin": 0.99}], "unpaired_electrons_tried_in_either_method": [1], "starts": {"HSE06": 1, "r²SCAN": 7}, "largest_force_ev_per_angstrom": 0.049, "relaxed_positions_of_atoms_that_moved_over_0.15_angstrom": {"O34": [3.79, 6.03, 4.24], "O35": [2.18, 3.41, 4.08], "O74": [10.87, 0.77, 1.9], "Ce105": [0.29, 2.46, 3.35]}}, {"charge": "−1", "unpaired_electrons": 2, "carriers": "some spread over the cell", "bonds_of_the_added_Ce": "O at 2.24, O at 2.29, O at 2.29, O at 2.35, O at 2.42 Å", "atoms_with_most_spin": [{"atom": "Ce105", "spin": 1.0}], "unpaired_electrons_tried_in_either_method": [2], "starts": {"HSE06": 2, "r²SCAN": 10}, "largest_force_ev_per_angstrom": 0.012, "relaxed_positions_of_atoms_that_moved_over_0.15_angstrom": {"O35": [2.17, 3.4, 4.09], "O74": [10.87, 0.79, 1.91], "Zn100": [9.94, 3.94, 6.38], "Ce105": [0.27, 2.47, 3.37]}}]}